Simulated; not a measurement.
{"compound": "Ti(C9H19O4Si2)2(OSiMe3)2", "formula": "C24H56O10Si6Ti", "g_per_mol": 721.1, "ligands_with_charges_guessed_from_their_bond_lengths": {"C9H19O4Si2": "C[Si](C)(C)OC(=O)C=C([O-])O[Si](C)(C)C, bound by 2 O in the start", "OSiMe3": "C[Si](C)(C)[O-], bound by 1 O in the start"}, "crystal": "This packing is hypothetical. The start is the measured structure of Zr(C9H19O4Si2)2(OSiMe3)2 (at 104 K, Pothiraja et al., 2009, doi:10.1039/b810528f; COD 7000244), with its Zr replaced by Ti. A real crystal of the compound, if there is one, may pack or join in another way, which would probably make it less volatile. As it's used here, it's in C2/c and is made of molecules, with 2 C24H56O10Si6Ti in a primitive cell.", "method": "Plane-wave PAW DFT in VASP 6.6.1, at 520 eV, without spin–orbit coupling. rev-vdW-DF2 relaxed the crystal, with its cell and in its starting symmetry unless a mode at Γ proved clearly unstable, and the free molecule. r²SCAN-D4, r²SCAN+rVV10 and, in all but the dearest crystals, PBE0-D4 are single points on those structures. The compound is taken to stay this crystal and to evaporate whole: melting, other crystal forms, the loss of a ligand and decomposition weren't calculated, so a value doesn't show that it can be sublimed. Each molecule is in a cube that keeps it over 9 Å from its images, with a dipole correction. The crystal's k-mesh is 2×2×1 for its energies, in a primitive cell of 11.1×11.1×20.4 Å, and repeats over at least 10.5 Å for its relaxation. PBE0's exact exchange is cut off at 7 Å in both phases. No larger or smaller molecule was tried in the vapour. Every method shares rev-vdW-DF2's harmonic vibrations. The crystal has no thermal expansion or disorder, which overstates the entropy of sublimation and the pressure. The gas is ideal, with one conformer and any mirror image. Above its melting point the real pressure is the liquid's, which is lower. The vibrations come from finite differences, of 0.007 Å in the gas and 0.007 Å in the crystal, in a cell of 194 atoms at one k-point, with Phonopy and no dipole–dipole correction. Imaginary modes count as real, and none as under 8 cm⁻¹. By our own approximation, each group that can turn has a weak further spring, so that its entropy tends to a free rotor's and doesn't grow without limit.", "known_errors": ["In a check against measurements, rev-vdW-DF2 met our marks for enthalpies and temperatures, but missed our mark for changes between like compounds. They're mostly halides, carbonyls, cyclopentadienyls and β-diketonates, with no amide or alkoxide. Some vibrations, single points and gases' shapes were redone after its first scores.", "On 69 measured crystals the enthalpy's mean error was 13% in rev-vdW-DF2, 13% in r²SCAN-D4, 19% in r²SCAN+rVV10 and 11% in PBE0-D4, with biases of +8%, +3%, +17% and +3%. Part of that is the measurements', as two of one compound differ by 13% on average, in the 39 that have several. In rev-vdW-DF2 the change between 92 like pairs was off by 14 kJ/mol (81% of its mean size), with the right sign in 40 of the 53 changes of 10 kJ/mol or more.", "On 29, the kelvins at which a measured pressure is reached were off by 8%, 12%, 8% and 12%, in that order of methods, and the pressures by a mean 1.0, 1.6, 1.0 and 1.7 powers of ten. For the 16 metal-organics, hypothetical packings included, log10 of the calculated pressure over the measured one averaged +1.2, +1.9, +0.1 and +2.4, and 9 M(acac)3's entropies of sublimation were 12 to 20% too high, which r²SCAN+rVV10's high enthalpies offset.", "Hypothetical packings were off by 24% in 25 enthalpies and 15% in 6 temperatures, in rev-vdW-DF2. The worst temperature, ZrBr4's, was off by -44%.", "A second DFT program, our DFT code, repeated 44 early crystals' static energies on the same structures. It differed by a mean 1.5% in r²SCAN+rVV10, but was always lower in rev-vdW-DF2: by 4 to 7% for compounds with carbon, and by up to 18% for halides.", "In small crystals, 680 eV (six tested) or finer grids (five) moved the static energies by 0.6% at most. Another 3 Å on the least vacuum and the mesh's least repeat (eleven) moved them by up to 0.3%, or 2% in SbI3. A larger cell for the vibrations moved six crystals' entropies by up to 1.6%, and their lowest optical modes by up to 7%, but in 39 whose first cell had forces of over 0.04 eV/Å it moved the entropy by up to 6%, and in 17 of those a low mode by 10 to 58%. ", "For a random 30 early molecules of over 35 atoms, a longer search of the gas's shapes, from another seed, gained at most 0.6 kJ/mol (0.3% of the static energy). "], "spin": {"net_unpaired_electrons": "0", "about": "The lowest that was found in r²SCAN, for the molecule in its starting shape. It's held in both phases, with the crystal's molecules parallel.", "others_in_kJ_per_mol_above_it": {"2": 246}}, "sublimation": [{"change": "Ti(C9H19O4Si2)2(OSiMe3)2, crystal → Ti(C9H19O4Si2)2(OSiMe3)2, gas", "static_energy_kJ_per_mol": {"rev-vdW-DF2": 135.5, "r²SCAN-D4": 121.1, "r²SCAN+rVV10": 135.1, "PBE0-D4": 126.9, "range": "14.4 kJ/mol, 11% of their mean size"}, "enthalpy_at_298_K_kJ_per_mol": {"rev-vdW-DF2": 131.5, "r²SCAN-D4": 117.1, "r²SCAN+rVV10": 131.0, "PBE0-D4": 122.9, "range": "14.4 kJ/mol, 11% of their mean size"}, "entropy_at_298_K_and_1_bar_J_per_mol_K": 285, "zero_point_change_kJ_per_mol": -4.7}], "vapour_pressure_over_the_crystal": {"°C": [25, 75, 125, 175], "log10_Pa": {"r²SCAN-D4": [-0.6, 2.3, 6.2], "r²SCAN+rVV10": [2.7, 4.6], "PBE0-D4": [-1.6, 1.5, 3.7, 5.5]}, "K_at_which_it_is_133_Pa_(1_Torr)": {"rev-vdW-DF2": 387, "r²SCAN-D4": 344, "r²SCAN+rVV10": 386, "PBE0-D4": 361, "range": "43 K, 12% of their mean size"}}, "parts_of_the_first_static_energy_kJ_per_mol": {"parting_the_rigid_molecules_in_rev-vdW-DF2": 162.8, "their_relaxing_in_the_gas_in_rev-vdW-DF2": -27.3, "the_D4_term_of_r²SCAN-D4": 98.4, "the_D4_term_of_PBE0-D4": 152.4}, "in_rev-vdW-DF2": {"mean_bonds_Å": {"relaxed_crystal": {"Ti–O": 1.973}, "gas": {"Ti–O": 1.971}}, "crystal": {"density_g_per_cm3": 1.11, "short_contacts_between_molecules_Å": {"H···H": 2.28, "C···H": 2.87, "O···H": 2.69}, "lowest_optical_modes_at_Γ_cm-1": "19i 18i 9 14 21 22 26 27 31 34 35 37", "space_group": "C2/c", "hall_symbol": "-C 2yc", "cell_Å_and_degrees": [18.893, 11.712, 20.45, 90.0, 107.454, 90.0], "fractional_sites": "Ti 0.0000 0.2392 0.2500; Si 0.2606 0.2691 0.3079; Si 0.4209 0.4377 0.0666; Si 0.0356 0.4438 0.3782; O 0.7148 0.6875 0.2375; O 0.0105 0.9845 0.1011; O 0.1068 0.2162 0.2592; O 0.9874 0.1043 0.1786; O 0.0198 0.3401 0.3206; C 0.1418 0.1664 0.2217; C 0.0340 0.0634 0.1511; C 0.6097 0.5922 0.1678; C 0.2222 0.4173 0.2942; C 0.7488 0.6992 0.3861; C 0.8588 0.7617 0.3068; C 0.3793 0.3979 0.1356; C 0.9352 0.8102 0.0169; C 0.3677 0.5523 0.0088; C 0.9484 0.4646 0.4027; C 0.1151 0.4003 0.4540; C 0.0606 0.5799 0.3417; H 0.6440 0.5526 0.1400; H 0.2385 0.4618 0.2534; H 0.2426 0.4692 0.3412; H 0.1613 0.4146 0.2803; H 0.7818 0.7436 0.4328; H 0.7680 0.6097 0.3899; H 0.1903 0.2000 0.3848; H 0.8786 0.6727 0.3113; H 0.8953 0.8109 0.3498; H 0.8648 0.7978 0.2590; H 0.9184 0.8449 0.1747; H 0.3281 0.3477 0.1145; H 0.3662 0.4743 0.1612; H 0.8822 0.7667 0.9921; H 0.9728 0.7482 0.0507; H 0.9594 0.8354 0.9763; H 0.3658 0.6307 0.0379; H 0.3100 0.5251 0.9838; H 0.3938 0.5722 0.9686; H 0.9006 0.4774 0.3565; H 0.9525 0.5399 0.4360; H 0.9366 0.3894 0.4301; H 0.1012 0.3241 0.4793; H 0.1300 0.4693 0.4924; H 0.1646 0.3802 0.4383; H 0.1009 0.5651 0.3132; H 0.0864 0.6398 0.3837; H 0.0115 0.6222 0.3071"}, "gas": {"Ti(C9H19O4Si2)2(OSiMe3)2": {"search": "The learned potential OrbMol-v2 relaxed 40 shaken starts, with any groups turned, and no other isomer tried. DFT relaxed the shape that it has in the crystal's start, and the potential's lowest. The second ended lower, by 3.5 kJ/mol.", "ligand_atoms_at_bonding_distance": "Ti has 6 O", "dipole_D": 0.52, "symmetry_within_0.3_Å": {"symmetry_number": 1, "is_chiral": true}, "lowest_modes_cm-1": "20 24 27 29 29 33 36 37 39 41 45 46", "structure_Å": "Ti 0.362 0.031 0.586; Si 3.531 -3.247 -0.796; Si -0.504 2.996 -3.179; Si -2.497 3.163 2.672; Si -2.519 -2.737 -2.390; Si -0.521 -2.257 3.006; Si 2.894 2.165 1.351; O 2.821 -2.215 -1.977; O 0.491 1.608 -3.379; O -3.174 1.759 1.938; O -3.124 -1.844 -1.053; O 1.643 -1.132 -0.413; O 0.434 1.144 -1.185; O -1.176 1.181 1.115; O -1.128 -0.941 -0.557; O 0.104 -1.188 1.904; O 1.592 1.138 1.338; C 1.995 -1.207 -1.652; C 0.824 0.805 -2.351; C -2.440 0.922 1.187; C -2.385 -0.961 -0.354; C 1.594 -0.331 -2.659; C -3.089 -0.122 0.533; C 4.503 -2.218 0.426; C 2.218 -4.276 0.047; C 4.652 -4.305 -1.851; C 0.396 4.261 -2.136; C -2.153 2.508 -2.447; C -0.690 3.580 -4.944; C -3.990 3.891 3.528; C -1.173 2.694 3.904; C -1.858 4.300 1.331; C -2.018 -1.534 -3.730; C -4.022 -3.731 -2.886; C -1.108 -3.853 -1.885; C -1.625 -1.304 4.187; C -1.509 -3.577 2.108; C 0.919 -3.032 3.927; C 3.690 2.172 -0.350; C 2.294 3.885 1.808; C 4.107 1.540 2.639; H 1.925 -0.497 -3.681; H -4.168 -0.224 0.625; H 5.157 -1.497 -0.093; H 5.146 -2.865 1.045; H 3.830 -1.659 1.092; H 2.688 -4.979 0.756; H 1.639 -4.867 -0.679; H 1.522 -3.633 0.606; H 4.078 -4.842 -2.622; H 5.175 -5.053 -1.236; H 5.413 -3.694 -2.361; H 0.548 3.884 -1.114; H -0.183 5.196 -2.075; H 1.381 4.502 -2.567; H -2.047 2.181 -1.403; H -2.612 1.686 -3.020; H -2.849 3.364 -2.475; H 0.289 3.803 -5.393; H -1.302 4.495 -4.992; H -1.180 2.813 -5.564; H -3.722 4.820 4.057; H -4.404 3.189 4.268; H -4.786 4.131 2.806; H -0.825 3.592 4.442; H -0.310 2.229 3.406; H -1.566 1.988 4.654; H -0.984 3.860 0.830; H -1.559 5.271 1.759; H -2.634 4.490 0.572; H -2.837 -0.832 -3.956; H -1.775 -2.075 -4.659; H -1.129 -0.957 -3.434; H -4.346 -4.391 -2.066; H -3.802 -4.364 -3.761; H -4.866 -3.074 -3.146; H -0.237 -3.261 -1.571; H -0.811 -4.492 -2.733; H -1.398 -4.511 -1.051; H -1.054 -0.519 4.707; H -2.057 -1.972 4.950; H -2.457 -0.824 3.647; H -2.355 -3.137 1.557; H -1.916 -4.312 2.822; H -0.878 -4.121 1.387; H 1.579 -3.581 3.237; H 0.569 -3.740 4.696; H 1.523 -2.258 4.427; H 4.598 2.798 -0.360; H 2.997 2.565 -1.110; H 3.977 1.153 -0.653; H 1.566 4.263 1.073; H 3.134 4.599 1.846; H 1.808 3.883 2.796; H 3.631 1.485 3.631; H 4.984 2.203 2.718; H 4.468 0.531 2.382"}}}, "run_times": ["r²SCAN single point on a molecule, to choose its spin, in VASP, 2 runs (97 atoms): 165 to 349 s each on 32 vCPUs (AMD EPYC, Intel Xeon).", "rev-vdW-DF2 relaxation of a crystal and its cell in VASP (194 atoms): 2,034 s on 16 vCPUs (AMD EPYC).", "rev-vdW-DF2 force constants of a crystal by finite differences in VASP, 6 runs (194 atoms): 3,585 to 5,924 s each on 16 vCPUs (AMD EPYC, Intel Xeon).", "phonons and free energies from the force constants, in Phonopy (194 atoms): 7 s on 4 vCPUs (Intel Xeon).", "single points on a crystal, up to r²SCAN+rVV10, in VASP (194 atoms): 1,224 s on 16 vCPUs (Intel Xeon).", "single points on a crystal, up to PBE0, in VASP (194 atoms): 4,857 s on 32 vCPUs (AMD EPYC).", "rev-vdW-DF2 single point on a molecule in its crystal's shape, in VASP (97 atoms): 287 s on 32 vCPUs (Intel Xeon).", "a search of a molecule's shapes, with the learned potential OrbMol-v2 (97 atoms): 437 s on 8 vCPUs (Intel Xeon).", "rev-vdW-DF2 relaxation of a molecule in VASP, 2 runs (97 atoms): 1,310 to 4,070 s each on 32 vCPUs (AMD EPYC, Intel Xeon).", "rev-vdW-DF2 force constants of a molecule by finite differences in VASP, 33 runs (97 atoms): 1,605 to 2,987 s each on 32 vCPUs (AMD EPYC, Intel Xeon).", "single points on a molecule, up to r²SCAN+rVV10, in VASP (97 atoms): 695 s on 32 vCPUs (AMD EPYC).", "single points on a molecule, up to PBE0, in VASP (97 atoms): 1,589 s on 32 vCPUs (Intel Xeon)."]}